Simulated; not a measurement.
{"formula": "Y11In6Ge4", "space_group": "I4/mmm", "property": "surface energy and work function", "of": {"face": "(1 0 1)", "terminations": ["Y, with 2 In at 0.25 Å beneath it as cut", "2 Y, with 2 In at 0.26 Å beneath it as cut"]}, "method": {"name": "r²SCAN on a slab", "program": "dft", "known_error": "In our r²SCAN tests, work functions were 0.2 eV too low on average and up to 0.7 (37 faces of 16 crystals), and five elements' mean surface energies within 21% of measurement; compounds' are untested."}, "notes": ["The surface stress is rough: in our test on one face of a metal, it went from 0.8 to 1.9 N/m with the mesh and the thickness.", "The cut breaks 17.4 Y–In (3.08 to 3.45 Å), 7.0 Y–Y (3.30 to 3.75 Å), 6.1 Y–Ge (3.00 to 3.26 Å) and 3.5 In–In (2.95 to 3.06 Å) bonds per nm², for the two new faces together.", "The slab's two sides differ, so its energy and stress are their means, and any pair of numbers is in the order of the terminations.", "The slab is bare and stoichiometric. A learned potential (PET-OMat) chose its cut and starting positions, from which r²SCAN relaxed it, with its middle held. A reconstruction may have been missed, and no other thickness was tried."], "values": {"mean_surface_energy_J_per_m2": 1.17, "work_function_eV": [3.86, 3.31], "mean_tensile_surface_stress_averaged_over_directions_N_per_m": 1.4, "outer_atoms_move_out_from_slab_middle_A": [{"Y": -0.22}, {"Y": 0.01}]}, "structure": {"cell": {"a": 11.504, "c": 16.328}, "sites": [["Y", "4e", 0, 0, 0.3328], ["Y", "8h", 0.1689, 0.1689, 0], ["Y", "16n", 0, 0.2501, 0.1876], ["Y", "16n", 0, 0.3453, 0.3989], ["In", "8h", 0.3718, 0.3718, 0], ["In", "16m", 0.2063, 0.2063, 0.3294], ["Ge", "4d", 0, 0.5, 0.25], ["Ge", "4e", 0, 0, 0.1228], ["Ge", "8i", 0.3467, 0, 0]], "relaxed_in": "r²SCAN", "starting_structure": "a calculated one from the Materials Project", "slab": {"atoms": 84, "thickness_A": 18.8, "surface_cell": {"a": 11.5, "b": 11.52, "gamma": 119.9}}}, "ground_state": {"method": "r²SCAN", "program": "dft", "energy_above_hull_meV_per_atom": 0, "magnetic_order": "none"}, "notes_on_the_results": {"notes": ["Another cut of this face gives 1.27 J/m², as the mean of its two sides.", "Another cut of this face gives 1.27 J/m²."]}, "run_times": {"this_property": ["The learned potential PET-OMat, first guess at the structure, which DFT may not use (42 atoms): 12 s on 4 vCPUs (AMD EPYC).", "The learned potential PET-OMat, screening and relaxations of candidate slabs, 4 runs: from 76 s (at most 112 atoms, 1 face) to 8.5 min (at most 164 atoms, 7 faces) on 16 vCPUs (AMD EPYC), summing to 14 min.", "r²SCAN relaxation in a fixed cell, 8 runs (84 atoms, 16 k-points, cell with vacuum): from 2.3 min (5 steps) to 4.9 min (6 steps) on 16 vCPUs (AMD EPYC), summing to 27 min.", "r²SCAN single point, 11 runs: from 75 s (42 atoms, 200 k-points) to 3.7 min (84 atoms, 25 k-points, cell with vacuum) on 16 vCPUs (AMD EPYC), summing to 24 min.", "Together these used 17 vCPU-hours.", "These runs were for 8 cuts of its faces together."]}}